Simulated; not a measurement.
{"formula": "TlCr2PaO8", "space_group": "C2/m", "property": "effective masses", "method": {"name": "r²SCAN without spin–orbit coupling or phonons, as the bare bands' conductivity masses, averaged over each edge's carriers at 300 K", "program": "The DFT code and BoltzTraP2 26.3.1"}, "notes": ["A carrier's mass is the harmonic mean over directions.", "The distance to the next band is the least at one k-point, among the states within 0.1 eV of the edge.", "A density-of-states mass is that of one band with both spins which would hold as many carriers.", "The moments are held in their order, which a real crystal may have lost at 300 K. Another order, even of nearly the same energy, can halve or double a heavy mass.", "In reality an actinide's 5f bands are much changed by spin–orbit coupling and by correlation, which are left out, so the figures for any edge that is made of them are only a rough guide.", "Coordinates of k are in the reciprocal axes of the conventional cell.", "The remaining notes are on the crystal's structure and ground state.", "Few compounds of Pa have been made, so a missing competing phase is likelier than usual.", "r²SCAN can choose the wrong magnetic order, or give one to a crystal that really has none."], "caution": "Some of these results are doubtful; see the notes after them.", "values": {"electron_mass_mₑ": 3.1, "electron_masses_by_direction_mₑ": {"along a": 1.7, "along b": 2.8, "along c": 47}, "electron_density_of_states_mass_mₑ": 2.8, "effective_density_of_conduction_states_at_300_K_per_cm3": 1.2e+20, "conduction_bottom_at": "Γ", "distance_to_the_next_conduction_band_of_its_spin_eV": 0.03, "distance_to_the_conduction_bottom_of_the_other_spin_eV": 0.6, "hole_mass_mₑ": 3.0, "hole_masses_by_direction_mₑ": {"along b": 1.5, "at 3° from a": 3.2, "at 3° from the normal to the ab plane": 27}, "hole_density_of_states_mass_mₑ": 4.0, "effective_density_of_valence_states_at_300_K_per_cm3": 2e+20, "valence_top_at": "near k = (0.03, 0.58, 0.05)", "distance_to_the_next_valence_band_of_its_spin_eV": 0.09, "distance_to_the_valence_top_of_the_other_spin_eV": 2.3}, "structure": {"cell": {"a": 10.07, "b": 5.703, "c": 7.647, "beta": 91.32}, "sites": [["Tl", "2a", 0, 0, 0], ["Cr", "4i", 0.3329, 0, 0.2459], ["Pa", "2c", 0, 0, 0.5], ["O", "4i", 0.1831, 0, 0.3428], ["O", "4i", 0.3328, 0, 0.0377], ["O", "8j", 0.0755, 0.2585, 0.6776]], "relaxed_in": "r²SCAN", "starting_structure": "a calculated one from the Alexandria database"}, "ground_state": {"method": "r²SCAN", "program": "dft", "energy_above_hull_meV_per_atom": 122, "magnetic_order": "ferromagnetic", "kind_of_order_is_decided_in_this_method": false}, "notes_on_the_results": {"notes": ["The gap of these bands, 0.19 eV, is well under HSE06's, 2.05, but HSE06 can overstate the gaps of such compounds, so either may be the nearer.", "The real crystal may be a metal, without these band edges.", "The remaining notes are on the crystal's structure and ground state.", "The crystal's relaxation began in space group P-3m1 with 12 atoms in the primitive cell, and didn't keep that symmetry.", "The magnetic order is undecided, since the lowest states are too close to rank with confidence.", "The gap depends on the order: in r²SCAN and on the same k-points, another state, with opposed spins and no net moment, has a gap that is 0.27 eV wider.", "Without a U, the gap in r²SCAN of a compound with moments on an open d shell can be several times too narrow."], "on_the_method": {"known_error": "We have no test on magnets or on bands as narrow as its electrons', whose masses depend strongly on the functional, and whose real carriers often hop as small polarons."}}, "run_times": {"this_property": ["r²SCAN single point with band energies, 6 runs (12 atoms, 180 k-points, spin-polarised): from 12 s (bands at 1 k-point) to 41 s (bands at 320 k-points) on 16 vCPUs (Intel Xeon), summing to 2.8 min.", "BoltzTraP2, band interpolation and Boltzmann transport (12 atoms, 4 bands, 592 irreducible k-points): 6 s on 4 vCPUs (AMD EPYC).", "Together these used 45 vCPU-minutes."]}}